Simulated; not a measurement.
{"formula": "LiZn4P3", "space_group": "R-3m", "property": "electric field gradients and quadrupole couplings", "method": {"name": "r²SCAN", "program": "dft", "known_error": "In our tests on 74 crystals, 83 quadrupole couplings of various elements lay typically 10% from the measured ones, and within 25% four times in five, though small ones can be far off."}, "notes": ["The gradients are for atoms at rest. Vzz is the tensor's principal value of largest size. A coupling is the size of eQVzz/h, for the isotope's tabulated quadrupole moment Q (Stone, IAEA, INDC(NDS)-0833, 2021). A site's number counts its element's sites in the structure's order."], "values": {"sites": {"Li": {"Vzz_1e21_V_per_m2": 0.008, "asymmetry": 0.0, "isotope": "7Li", "quadrupole_coupling_size_MHz": 0.0075, "highest_NQR_line_MHz": 0.0037}, "Zn1": {"Vzz_1e21_V_per_m2": -4.0, "asymmetry": 0.0, "Vzz_axis": "along c (towards a neighbouring P)", "isotope": "67Zn", "quadrupole_coupling_size_MHz": 11.8, "highest_NQR_line_MHz": 3.54}, "Zn2": {"Vzz_1e21_V_per_m2": 12.0, "asymmetry": 0.0, "Vzz_axis": "along c", "isotope": "67Zn", "quadrupole_coupling_size_MHz": 35.5, "highest_NQR_line_MHz": 10.7}, "P1": {"Vzz_1e21_V_per_m2": -2.61, "asymmetry": 0.0}, "P2": {"Vzz_1e21_V_per_m2": 0.77, "asymmetry": 0.0}}}, "structure": {"cell": {"a": 3.974, "c": 30.449}, "sites": [["Li", "3a", 0, 0, 0], ["Zn", "6c", 0, 0, 0.2004], ["Zn", "6c", 0, 0, 0.3987], ["P", "3b", 0, 0, 0.5], ["P", "6c", 0, 0, 0.2782]], "relaxed_in": "r²SCAN", "starting_structure": "a guess, made by putting other elements into another crystal's structure, and relaxing or resizing it with learned potentials"}, "ground_state": {"method": "r²SCAN", "program": "dft", "energy_above_hull_meV_per_atom": 31, "magnetic_order": "none"}, "notes_on_the_results": {"notes": ["The remaining notes are on the crystal's structure and ground state.", "At its size, the gap in r²SCAN is typically 20 to 40% too narrow, by our tests, and can be under half the real one."]}, "run_times": {"this_property": ["r²SCAN single point with electric field gradients (8 atoms, 338 k-points): 13 s on 4 vCPUs (Intel Xeon)."]}}